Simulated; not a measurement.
{"material": "amorphous SiO₂/largely crystalline HfO₂ with an oxide layer of 75% Lu and 25% Al", "family": "dipole layers between amorphous silica and largely crystalline hafnia", "design": {"dopant": "Al", "codopant": "Lu", "share": 75}, "added_cations_1e14_per_cm2": {"Al": 1.81, "Lu": 5.44}, "method": "Learned potentials made this structure. NEP89 quenched the two films, and PET-MAD relaxed them, and then, with every mass set to 25 u, melted the middle of the stack at 5000 K, held it at 3200 K for 4.5 ps, cooled it to 1400 K in 9 ps and then to 100 K, and relaxed it. r²SCAN at 500 eV (PAW, Γ point, dipole correction) then relaxed it for up to 12 steps, towards 0.12 eV/Å. Atoms tagged 0 stayed where the potentials put them, and those tagged 2 moved as one body. The undoped stacks' and crystalline oxides' values were calculated beforehand in the DFT code, with the same PAW files. A threshold shift is the vacuum step of a blank, which is the same stack with a layer of HfO₂, less this stack's.", "check_against_measurements": "This method missed its check: for six elements, differences between mean shifts were 0.32 V off, where 0.25 was allowed and predicting no change gives 0.44. That supports a large change's direction, and not its size. The other quantities are unchecked. Measured with Al alone, in other stacks: +40 mV for each 10¹⁴/cm² (Suarez-Segovia et al., IEEE Electron Device Letters), and +0.12 V for 0.56 nm of its oxide (Zheng et al., IEEE Transactions on Electron Devices, 2022). No measured shift was compared for Lu.", "limits": "There is no silicon channel, gate metal or fixed charge, and the layer was put at the interface by hand. The potentials have no explicit long-range electrostatics. PET-MAD's energies favour large dipoles more than r²SCAN's do, so it probably exaggerates differences between layers. The slab's free faces can set its gap. The melt's height is fixed by an assumed volume for each oxide, which the added thickness mostly repeats.", "note": "This is one small glass. Its step scatters from glass to glass by 0.6 to 1.2 V, depending on the layer, so only the mean of many is a prediction. A state's shares are as the DFT code divides it among the atoms, and another division would give other shares.", "zero_of_the_shifts": "The blank only adds HfO₂ to HfO₂, which should shift nothing, yet its vacuum step lies 0.26 ± 0.05 V from that of the stack with no layer, for an unknown cause. So the zero of these shifts is unsure by about that much, and those from the blank were mostly more negative than the measured ones. This layer's mean shift is negative from the blank and positive from the stack with no layer, so the calculation doesn't show which way it moves a threshold.", "threshold_shift_of_all_cells_V": {"mean": -0.116, "standard_error": 0.075, "cells": 128, "mean_from_the_stack_with_no_layer": 0.149}, "r2SCAN": {"vacuum_step_hafnia_less_silica_eV": -2.483, "slab_gap_eV": 3.627, "highest_filled_state_shares": {"O": 0.93, "Si": 0.04, "Hf": 0.0, "Lu": 0.04, "Al": 0.0}, "lowest_empty_state_shares": {"O": 0.39, "Si": 0.0, "Hf": 0.6, "Lu": 0.0, "Al": 0.0}, "threshold_shift_V": 0.843, "largest_force_left_eV_per_angstrom": 0.074, "dopants": {"Al": {"effective_coordination_number": 3.94, "oxygen_bond_angstrom": 1.765, "share_of_its_oxygens_on_Si": 0.14, "share_of_its_oxygens_on_Hf": 0.57}, "Lu": {"effective_coordination_number": 4.66, "oxygen_bond_angstrom": 2.192, "share_of_its_oxygens_on_Si": 0.36, "share_of_its_oxygens_on_Hf": 0.68}}, "Si_O_Si_bridges": 43, "oxygens_on_one_Si": 10, "O_O_bonds": 0}, "HSE06_on_that_structure": {"vacuum_step_hafnia_less_silica_eV": -2.687, "slab_gap_eV": 4.685}, "structure_from_the_learned_potentials": {"cell_angstrom": [10.5, 10.5, 29.0], "elements": "O O Si O Si O Si O O O O Si O Si O O Si O O O O O O Si O O O O Si O O O Si Si Si O O Si O O Si O Si O O Si Si O O Si O Si Si O Si Si O O O O O O O O O O O Si O O Si Si O O Hf Hf O O O Hf Hf O O O O Hf Hf O Hf O Hf Hf O O O O O O O Hf Hf O O O O O O O O O Hf Hf O O O Hf Hf O O Hf O Hf O O O O Hf O Hf Hf O Hf Hf O O O O O Hf O Hf O O O O O O O Lu O Al O O Lu O Al O O Lu Lu O Lu Lu O", "tags": "00001100111011010101000000110000100001011011001110101111010001100100101011122122111212212221211121221111211112211212122221222111222112221212122111111111111111111111", "positions_angstrom": [[2.664, 7.051, 7.561], [5.564, 3.476, 8.032], [6.219, 0.589, 7.062], [2.446, 10.055, 8.972], [6.571, 2.599, 13.897], [8.082, 10.307, 10.418], [6.163, 3.412, 6.531], [1.375, 8.033, 5.528], [6.386, 8.562, 14.414], [6.795, 6.54, 10.127], [9.258, 9.03, 12.52], [8.824, 4.387, 7.35], [5.055, 5.502, 11.919], [4.825, 2.077, 11.362], [7.292, 1.156, 8.174], [0.855, 5.245, 10.35], [5.41, 6.345, 6.038], [4.187, 7.038, 9.918], [6.736, 7.254, 5.729], [0.123, 9.891, 10.267], [0.376, 8.959, 7.779], [8.032, 5.595, 8.029], [9.531, 3.603, 8.59], [0.558, 3.048, 8.612], [3.46, 4.846, 8.61], [6.916, 9.828, 6.327], [3.632, 1.264, 12.015], [4.456, 3.372, 10.477], [0.179, 8.973, 6.181], [4.008, 6.889, 5.344], [3.392, 2.081, 8.632], [5.607, 4.732, 5.714], [1.007, 3.962, 11.312], [7.649, 8.38, 6.52], [3.836, 6.4, 8.488], [9.908, 4.815, 6.209], [5.872, 1.86, 6.065], [9.429, 10.08, 11.344], [5.21, 6.528, 7.637], [1.393, 7.744, 9.888], [8.969, 2.382, 11.904], [7.77, 8.082, 8.13], [5.416, 6.714, 10.958], [9.375, 6.943, 9.957], [9.162, 8.438, 5.882], [3.307, 0.58, 8.01], [8.002, 6.808, 9.104], [9.797, 1.024, 12.038], [10.066, 3.602, 12.127], [0.934, 4.253, 6.103], [2.002, 4.104, 12.575], [4.21, 3.451, 8.896], [7.334, 1.116, 9.83], [4.068, 9.356, 13.555], [1.098, 9.184, 9.208], [5.177, 8.145, 13.441], [0.987, 2.714, 5.482], [5.492, 2.846, 12.687], [1.383, 4.032, 7.633], [1.86, 5.415, 5.47], [4.829, 0.07, 7.758], [1.106, 2.826, 10.133], [8.113, 2.399, 10.531], [2.594, 0.757, 6.555], [7.766, 3.491, 6.55], [5.843, 1.164, 10.483], [0.278, 0.039, 5.674], [2.464, 6.873, 5.941], [5.627, 8.012, 11.915], [0.528, 1.597, 7.863], [0.352, 6.759, 10.647], [1.073, 1.298, 6.334], [2.362, 3.987, 19.733], [1.083, 2.288, 15.577], [8.944, 7.364, 17.333], [2.355, 8.81, 23.235], [0.884, 8.813, 21.842], [1.774, 4.826, 15.421], [8.855, 8.821, 21.635], [2.356, 1.808, 23.235], [7.021, 9.005, 19.804], [4.578, 9.733, 16.283], [10.476, 7.051, 20.105], [1.209, 0.062, 23.656], [7.679, 0.392, 19.67], [2.356, 5.306, 23.233], [10.272, 3.56, 22.12], [4.974, 3.325, 19.947], [7.609, 5.312, 23.219], [3.654, 7.059, 23.605], [5.018, 7.061, 22.13], [3.144, 2.176, 19.528], [3.652, 0.06, 23.61], [2.584, 9.83, 18.787], [7.701, 5.998, 16.724], [2.219, 6.678, 19.079], [8.855, 1.811, 21.637], [9.601, 1.256, 17.57], [0.887, 5.309, 21.837], [5.016, 0.06, 22.132], [0.698, 5.249, 19.547], [8.424, 8.875, 16.135], [9.247, 5.645, 14.449], [5.089, 7.498, 19.676], [3.601, 8.814, 21.649], [10.227, 3.482, 19.989], [8.218, 7.721, 19.078], [0.321, 8.592, 17.676], [6.317, 9.228, 17.932], [6.131, 8.812, 21.836], [5.02, 3.56, 22.129], [1.836, 6.312, 16.815], [3.823, 2.971, 14.86], [6.133, 1.809, 21.843], [8.063, 2.526, 13.239], [10.274, 7.061, 22.118], [4.306, 8.936, 18.269], [8.906, 7.064, 23.588], [6.463, 0.059, 23.654], [7.608, 8.812, 23.221], [8.859, 5.313, 21.634], [3.073, 8.606, 15.173], [1.208, 3.561, 23.656], [8.904, 0.064, 23.598], [3.605, 1.808, 21.649], [4.322, 2.093, 17.875], [9.335, 1.67, 19.53], [0.004, 10.49, 19.987], [7.61, 1.81, 23.225], [10.27, 0.064, 22.122], [3.653, 3.556, 23.605], [6.629, 9.881, 15.916], [6.106, 1.686, 18.836], [6.133, 5.312, 21.835], [6.464, 3.564, 23.65], [1.211, 7.058, 23.651], [7.811, 2.832, 18.677], [8.904, 3.562, 23.591], [1.028, 8.733, 19.468], [3.605, 5.307, 21.649], [2.712, 3.169, 16.442], [0.887, 1.812, 21.84], [6.465, 7.063, 23.649], [5.071, 0.112, 19.866], [6.893, 1.235, 16.959], [0.421, 6.863, 12.235], [1.82, 1.962, 18.052], [4.208, 6.957, 14.123], [0.122, 3.864, 14.449], [8.895, 3.436, 15.857], [7.939, 4.89, 15.415], [6.142, 1.115, 14.488], [3.397, 7.643, 16.977], [3.928, 4.771, 13.447], [2.213, 10.382, 15.206], [8.31, 2.302, 17.001], [3.285, 4.903, 17.387], [0.067, 5.745, 17.676], [9.966, 7.585, 13.838], [3.871, 0.963, 14.041], [6.532, 3.99, 14.746], [0.942, 0.476, 16.841], [4.031, 5.432, 19.325], [1.31, 7.559, 15.21]]}, "structure_after_r2SCAN": {"cell_angstrom": [10.5, 10.5, 29.0], "elements": "O O Si O Si O Si O O O O Si O Si O O Si O O O O O O Si O O O O Si O O O Si Si Si O O Si O O Si O Si O O Si Si O O Si O Si Si O Si Si O O O O O O O O O O O Si O O Si Si O O Hf Hf O O O Hf Hf O O O O Hf Hf O Hf O Hf Hf O O O O O O O Hf Hf O O O O O O O O O Hf Hf O O O Hf Hf O O Hf O Hf O O O O Hf O Hf Hf O Hf Hf O O O O O Hf O Hf O O O O O O O Lu O Al O O Lu O Al O O Lu Lu O Lu Lu O", "tags": "00001100111011010101000000110000100001011011001110101111010001100100101011122122111212212221211121221111211112211212122221222111222112221212122111111111111111111111", "positions_angstrom": [[2.664, 7.051, 7.561], [5.564, 3.476, 8.032], [6.219, 0.589, 7.062], [2.446, 10.055, 8.972], [6.487, 2.787, 13.834], [8.031, 10.39, 10.407], [6.163, 3.412, 6.531], [1.375, 8.033, 5.528], [6.164, 8.785, 14.421], [6.785, 6.61, 10.144], [9.258, 9.15, 12.436], [8.824, 4.387, 7.35], [5.072, 5.607, 11.942], [4.757, 2.144, 11.338], [7.292, 1.156, 8.174], [0.877, 5.302, 10.285], [5.41, 6.345, 6.038], [4.163, 7.065, 9.911], [6.736, 7.254, 5.729], [0.097, 10.043, 10.207], [0.376, 8.959, 7.779], [8.032, 5.595, 8.029], [9.531, 3.603, 8.59], [0.558, 3.048, 8.612], [3.46, 4.846, 8.61], [6.916, 9.828, 6.327], [3.525, 1.381, 11.971], [4.436, 3.453, 10.471], [0.179, 8.973, 6.181], [4.008, 6.889, 5.344], [3.392, 2.081, 8.632], [5.607, 4.732, 5.714], [0.979, 4.025, 11.259], [7.649, 8.38, 6.52], [3.836, 6.4, 8.488], [9.908, 4.815, 6.209], [5.872, 1.86, 6.065], [9.404, 10.217, 11.276], [5.21, 6.528, 7.637], [1.354, 7.836, 9.935], [8.88, 2.517, 11.851], [7.77, 8.082, 8.13], [5.399, 6.806, 10.954], [9.356, 6.954, 9.96], [9.162, 8.438, 5.882], [3.307, 0.58, 8.01], [7.989, 6.812, 9.099], [9.707, 1.159, 12.005], [9.994, 3.726, 12.022], [0.934, 4.253, 6.103], [1.935, 4.179, 12.545], [4.21, 3.451, 8.896], [7.265, 1.18, 9.818], [3.904, 9.548, 13.455], [1.071, 9.247, 9.204], [5.017, 8.331, 13.388], [0.987, 2.714, 5.482], [5.397, 2.946, 12.647], [1.383, 4.032, 7.633], [1.86, 5.415, 5.47], [4.829, 0.07, 7.758], [1.104, 2.853, 10.133], [8.003, 2.497, 10.499], [2.594, 0.757, 6.555], [7.766, 3.491, 6.55], [5.774, 1.214, 10.476], [0.278, 0.039, 5.674], [2.464, 6.873, 5.941], [5.549, 8.132, 11.895], [0.528, 1.597, 7.863], [0.338, 6.792, 10.622], [1.073, 1.298, 6.334], [2.07, 4.345, 19.644], [0.895, 2.523, 15.453], [8.73, 7.734, 17.268], [2.054, 9.217, 23.136], [0.584, 9.22, 21.742], [1.549, 5.063, 15.367], [8.554, 9.228, 21.535], [2.056, 2.215, 23.135], [6.758, 9.365, 19.725], [4.332, 10.054, 16.172], [10.212, 7.45, 20.004], [0.908, 0.468, 23.556], [7.401, 0.766, 19.608], [2.055, 5.713, 23.133], [9.972, 3.966, 22.02], [4.687, 3.719, 19.854], [7.309, 5.719, 23.12], [3.353, 7.466, 23.506], [4.718, 7.468, 22.03], [2.882, 2.538, 19.43], [3.352, 0.466, 23.511], [2.322, 10.154, 18.667], [7.572, 6.367, 16.509], [1.957, 6.996, 18.971], [8.555, 2.218, 21.538], [9.346, 1.603, 17.49], [0.587, 5.716, 21.737], [4.716, 0.467, 22.033], [0.423, 5.626, 19.462], [8.203, 9.266, 16.126], [9.057, 5.811, 14.247], [4.813, 7.878, 19.621], [3.3, 9.221, 21.55], [9.931, 3.876, 19.899], [7.903, 8.048, 18.984], [0.033, 9.012, 17.606], [6.042, 9.625, 17.882], [5.83, 9.218, 21.737], [4.719, 3.966, 22.03], [1.645, 6.564, 16.735], [3.665, 3.175, 14.835], [5.832, 2.216, 21.743], [7.997, 2.723, 13.201], [9.974, 7.468, 22.019], [4.044, 9.284, 18.15], [8.605, 7.471, 23.488], [6.162, 0.465, 23.555], [7.307, 9.219, 23.122], [8.558, 5.719, 21.535], [2.892, 8.845, 15.079], [0.908, 3.968, 23.557], [8.604, 0.47, 23.498], [3.304, 2.214, 21.549], [4.059, 2.452, 17.777], [9.055, 2.052, 19.428], [-0.266, 10.882, 19.904], [7.31, 2.216, 23.126], [9.97, 0.47, 22.023], [3.352, 3.963, 23.506], [6.417, 10.185, 15.844], [5.841, 2.046, 18.734], [5.832, 5.719, 21.736], [6.163, 3.971, 23.551], [0.911, 7.465, 23.551], [7.54, 3.204, 18.573], [8.603, 3.969, 23.491], [0.754, 9.13, 19.386], [3.304, 5.713, 21.55], [2.501, 3.439, 16.362], [0.586, 2.218, 21.741], [6.164, 7.469, 23.55], [4.751, 0.543, 19.79], [6.634, 1.575, 16.896], [0.414, 6.856, 12.22], [1.567, 2.267, 17.96], [4.034, 7.151, 14.061], [-0.05, 4.079, 14.311], [8.719, 3.736, 15.79], [7.775, 5.165, 15.279], [6.058, 1.307, 14.432], [3.2, 7.922, 16.902], [3.841, 4.944, 13.412], [1.983, 10.587, 15.101], [8.051, 2.636, 16.912], [3.098, 5.185, 17.311], [-0.164, 6.121, 17.581], [9.894, 7.689, 13.724], [3.687, 1.165, 14.01], [6.38, 4.197, 14.651], [0.679, 0.77, 16.72], [3.77, 5.782, 19.248], [1.125, 7.793, 15.156]]}, "run_times": ["melt and quench of 2 cells with the learned potential PET-MAD, 64 runs (164 atoms): 2,341 to 5,345 s each on 4 vCPUs (AMD EPYC, Intel Xeon).", "r²SCAN relaxation, 128 runs (164 atoms): 129 to 1,800 s each on 16 vCPUs (AMD EPYC, Intel Xeon).", "HSE06 single point, 4 runs (164 atoms): 453 to 1,175 s each on 16 vCPUs (AMD EPYC, Intel Xeon)."]}